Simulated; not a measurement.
{"material": "Ba(110) on Ta-ended TaN(10−12) (tungsten carbide structure)", "family": "metal films on ceramics with which they would react", "design": {"metal": "Ba(110)", "substrate": "theta-TaN(10-12):Ta"}, "interface": "Ba(110) on Ta-ended TaN(10−12) (tungsten carbide structure)", "metal_structure": "bcc", "model": "A clean film on a clean face, at 0 K. It is strained to a common cell with at least six of its atoms to a layer, and never to a smaller one or a multiple of that, even where the two lattices match, so it usually meets the face at many different sites. The work of adhesion is the work to part them, or twice the metal's surface energy if that is less. The contact angle follows from it by the Young–Dupré equation.", "method": "r²SCAN+rVV10 with PAW at 450 eV, in the DFT code. The learned potential PET-MAD searched for the face's reconstruction and the film's placing, and DFT relaxed the lowest that it found, with the ceramic's lower half held and the film's outer layers rigid. There is no dipole correction. Each material's crystal and surface energy, and an insulator's band edges, were calculated once beforehand, and aren't among this design's timed runs.", "check_against_measurements": {"summary": "This method failed its check. On 45 pairs that would react, changes in the work of adhesion were 1.3 J/m² from those of liquid drops, mostly read at second hand, where 0.45 was allowed and predicting none gives 0.94. Under half of the large changes had the right sign. The drops' works were divided by 0.78, for temperature. A real drop lies on the products of its reaction, while this film lies on the unreacted crystal. The angle was not scored, and the height and any barrier are unchecked.", "properties": {}}, "warnings": ["This face's ending names its highest atoms, or an ionic crystal's highest cation, which needn't make up its whole outer plane."], "caution": "Some of these results are doubtful; see the notes after them.", "work_of_adhesion_J_per_m2": 0.8, "work_to_part_J_per_m2": 1.94, "work_to_part_before_sides_relax_J_per_m2": 2.18, "work_to_part_by_PET_MAD_J_per_m2": 1.74, "given_back_as_sides_relax_J_per_m2": {"film": 0.18, "ceramic": 0.06}, "contact_angle_degrees": 0, "metal_surface_energy_J_per_m2": 0.4, "ceramic_surface_energy_mean_of_both_faces_J_per_m2": 3.75, "first_layer_above_highest_ceramic_atom_angstrom": 2.5, "first_layer_to_nearest_ceramic_atom": {"Ba–N": {"least_angstrom": 3.25, "mean_angstrom": 3.95, "film_atoms": 6, "film_atoms_near_the_least": 3, "near_means_within_angstrom": 0.35}, "Ba–Ta": {"least_angstrom": 3.15, "mean_angstrom": 3.27, "film_atoms": 6, "film_atoms_near_the_least": 5, "near_means_within_angstrom": 0.35}}, "in_the_top_angstrom_of_a_cell_of_the_bare_face": "1 Ta and 1 N", "area_angstrom2": 102.6, "film_principal_strains": [0.011, -0.0469], "angle_as_laid_between_film_shortest_in_plane_bond_and_face_shortest_repeat_degrees": 26.5, "k_mesh": [3, 2, 1], "crystals": ["TaN is indexed in P-6m2, with a = 2.930 Å, c = 2.880 Å, as DFT relaxed it. It started from the Crystallography Open Database's entry 1538016, which PET-MAD relaxed first."], "structure_relaxed_by_PET_MAD": {"cell_angstrom": [[-2.585, 7.855, 0.0], [-13.058, 0.0, 0.0], [0.0, 0.0, 32.597]], "elements": ["N", "N", "N", "N", "N", "N", "Ta", "Ta", "Ta", "Ta", "Ta", "Ta", "N", "N", "N", "N", "N", "N", "Ta", "Ta", "Ta", "Ta", "Ta", "Ta", "N", "N", "N", "N", "N", "N", "Ta", "Ta", "Ta", "Ta", "Ta", "Ta", "N", "N", "N", "N", "N", "N", "Ta", "Ta", "Ta", "Ta", "Ta", "Ta", "N", "N", "N", "N", "N", "N", "Ta", "Ta", "Ta", "Ta", "Ta", "Ta", "N", "N", "N", "N", "N", "N", "Ta", "Ta", "Ta", "Ta", "Ta", "Ta", "N", "N", "N", "N", "N", "N", "Ta", "Ta", "Ta", "Ta", "Ta", "Ta", "Ba", "Ba", "Ba", "Ba", "Ba", "Ba", "Ba", "Ba", "Ba", "Ba", "Ba", "Ba", "Ba", "Ba", "Ba", "Ba", "Ba", "Ba", "Ba", "Ba", "Ba", "Ba", "Ba", "Ba"], "positions_angstrom": [[-11.577, 4.174, 5.5], [-3.733, 6.792, 5.5], [-5.048, 4.174, 5.5], [-10.262, 6.792, 5.5], [-12.891, 1.555, 5.5], [-6.362, 1.555, 5.5], [-7.881, 0.678, 6.269], [-13.095, 3.297, 6.269], [-1.351, 0.678, 6.269], [-6.566, 3.297, 6.269], [-11.78, 5.915, 6.269], [-5.251, 5.915, 6.269], [-8.437, 4.236, 6.782], [-13.651, 6.854, 6.782], [-1.908, 4.236, 6.782], [-7.122, 6.854, 6.782], [-9.751, 1.618, 6.782], [-3.222, 1.618, 6.782], [-10.356, 3.561, 7.394], [-2.512, 6.179, 7.394], [-3.826, 3.561, 7.394], [-9.041, 6.179, 7.394], [-11.67, 0.942, 7.394], [-5.141, 0.942, 7.394], [-7.142, 1.947, 8.01], [-12.357, 4.566, 8.01], [-13.672, 1.947, 8.01], [-5.828, 4.566, 8.01], [-11.042, 7.184, 8.01], [-4.513, 7.184, 8.01], [-9.082, 1.282, 8.775], [-14.296, 3.9, 8.775], [-2.552, 1.282, 8.775], [-7.767, 3.9, 8.775], [-12.982, 6.518, 8.775], [-6.452, 6.518, 8.775], [-9.705, 4.873, 9.154], [-14.92, 7.491, 9.154], [-3.176, 4.873, 9.154], [-8.39, 7.491, 9.154], [-11.02, 2.255, 9.154], [-4.491, 2.255, 9.154], [-6.431, 1.593, 10.006], [-11.645, 4.207, 10.005], [-12.96, 1.59, 10.007], [-5.116, 4.207, 10.004], [-10.324, 6.826, 9.994], [-3.8, 6.826, 10.002], [-8.386, 2.568, 10.462], [-13.594, 5.184, 10.459], [-1.851, 2.569, 10.465], [-7.069, 5.188, 10.458], [-12.283, 7.806, 10.44], [-5.753, 7.806, 10.454], [-10.335, 1.909, 11.284], [-2.484, 4.524, 11.301], [-3.799, 1.906, 11.281], [-9.017, 4.525, 11.287], [-14.23, 7.14, 11.279], [-7.7, 7.144, 11.291], [-5.753, 2.883, 11.68], [-10.953, 5.5, 11.671], [-12.275, 2.882, 11.69], [-4.435, 5.502, 11.664], [-7.058, 0.274, 11.65], [-0.53, 0.268, 11.673], [-7.725, 2.242, 12.567], [-12.918, 4.855, 12.547], [-1.179, 2.225, 12.557], [-6.408, 4.834, 12.543], [-11.61, 7.464, 12.487], [-5.078, 7.481, 12.536], [-9.624, 3.183, 12.882], [-14.817, 5.775, 12.928], [-3.058, 3.203, 12.922], [-8.283, 5.819, 12.927], [-10.886, 0.551, 12.923], [-4.39, 0.534, 12.917], [-11.588, 2.549, 13.735], [-3.862, 5.202, 13.717], [-4.978, 2.508, 13.7], [-10.256, 5.17, 13.716], [-15.441, 7.729, 13.702], [-9.035, 7.832, 13.686], [-21.981, 10.732, 16.413], [-19.922, 6.709, 15.628], [-16.519, 8.428, 16.479], [-14.72, 4.252, 15.66], [-25.225, 7.697, 15.755], [-26.231, 11.737, 16.963], [-23.758, 11.147, 20.289], [-22.51, 7.214, 19.75], [-18.954, 9.68, 19.914], [-17.644, 5.758, 19.866], [-14.123, 8.537, 20.085], [-13.047, 4.572, 20.074], [-21.387, 10.43, 23.555], [-20.094, 6.503, 23.555], [-16.603, 9.121, 23.555], [-15.311, 5.194, 23.555], [-24.878, 7.812, 23.555], [-26.171, 11.74, 23.555], [-23.779, 11.085, 27.097], [-22.486, 7.158, 27.097], [-18.995, 9.776, 27.097], [-17.703, 5.849, 27.097], [-14.212, 8.467, 27.097], [-12.919, 4.539, 27.097]]}, "structure_relaxed_by_DFT": {"cell_angstrom": [[-2.585, 7.855, 0.0], [-13.058, 0.0, 0.0], [0.0, 0.0, 32.597]], "elements": ["N", "N", "N", "N", "N", "N", "Ta", "Ta", "Ta", "Ta", "Ta", "Ta", "N", "N", "N", "N", "N", "N", "Ta", "Ta", "Ta", "Ta", "Ta", "Ta", "N", "N", "N", "N", "N", "N", "Ta", "Ta", "Ta", "Ta", "Ta", "Ta", "N", "N", "N", "N", "N", "N", "Ta", "Ta", "Ta", "Ta", "Ta", "Ta", "N", "N", "N", "N", "N", "N", "Ta", "Ta", "Ta", "Ta", "Ta", "Ta", "N", "N", "N", "N", "N", "N", "Ta", "Ta", "Ta", "Ta", "Ta", "Ta", "N", "N", "N", "N", "N", "N", "Ta", "Ta", "Ta", "Ta", "Ta", "Ta", "Ba", "Ba", "Ba", "Ba", "Ba", "Ba", "Ba", "Ba", "Ba", "Ba", "Ba", "Ba", "Ba", "Ba", "Ba", "Ba", "Ba", "Ba", "Ba", "Ba", "Ba", "Ba", "Ba", "Ba"], "positions_angstrom": [[-11.577, 4.174, 5.5], [-3.733, 6.792, 5.5], [-5.048, 4.174, 5.5], [-10.262, 6.792, 5.5], [-12.891, 1.555, 5.5], [-6.362, 1.555, 5.5], [-7.881, 0.678, 6.269], [-13.095, 3.297, 6.269], [-1.351, 0.678, 6.269], [-6.566, 3.297, 6.269], [-11.78, 5.915, 6.269], [-5.251, 5.915, 6.269], [-8.437, 4.236, 6.782], [-13.651, 6.854, 6.782], [-1.908, 4.236, 6.782], [-7.122, 6.854, 6.782], [-9.751, 1.618, 6.782], [-3.222, 1.618, 6.782], [-10.356, 3.561, 7.394], [-2.512, 6.179, 7.394], [-3.826, 3.561, 7.394], [-9.041, 6.179, 7.394], [-11.67, 0.942, 7.394], [-5.141, 0.942, 7.394], [-7.142, 1.947, 8.01], [-12.357, 4.566, 8.01], [-13.672, 1.947, 8.01], [-5.828, 4.566, 8.01], [-11.042, 7.184, 8.01], [-4.513, 7.184, 8.01], [-9.082, 1.282, 8.775], [-14.296, 3.9, 8.775], [-2.552, 1.282, 8.775], [-7.767, 3.9, 8.775], [-12.982, 6.518, 8.775], [-6.452, 6.518, 8.775], [-9.705, 4.873, 9.154], [-14.92, 7.491, 9.154], [-3.176, 4.873, 9.154], [-8.39, 7.491, 9.154], [-11.02, 2.255, 9.154], [-4.491, 2.255, 9.154], [-6.43, 1.592, 10.004], [-11.646, 4.209, 9.999], [-12.959, 1.59, 10.004], [-5.115, 4.207, 10.002], [-10.326, 6.825, 9.994], [-3.799, 6.825, 9.998], [-8.376, 2.568, 10.455], [-13.591, 5.183, 10.452], [-1.843, 2.567, 10.456], [-7.058, 5.184, 10.449], [-12.274, 7.804, 10.435], [-5.746, 7.803, 10.447], [-10.33, 1.91, 11.258], [-2.48, 4.523, 11.268], [-3.792, 1.907, 11.258], [-9.011, 4.527, 11.26], [-14.224, 7.14, 11.253], [-7.695, 7.143, 11.261], [-5.746, 2.881, 11.701], [-10.958, 5.503, 11.683], [-12.278, 2.886, 11.692], [-4.438, 5.505, 11.675], [-7.061, 0.277, 11.671], [-0.526, 0.266, 11.687], [-7.721, 2.246, 12.564], [-12.909, 4.852, 12.548], [-1.174, 2.226, 12.557], [-6.4, 4.833, 12.538], [-11.611, 7.469, 12.497], [-5.073, 7.477, 12.532], [-9.668, 3.213, 12.845], [-14.862, 5.795, 12.889], [-3.089, 3.221, 12.893], [-8.314, 5.835, 12.892], [-10.926, 0.583, 12.885], [-4.424, 0.557, 12.884], [-11.595, 2.556, 13.706], [-3.833, 5.207, 13.693], [-4.976, 2.508, 13.69], [-10.255, 5.151, 13.691], [-15.44, 7.738, 13.678], [-9.024, 7.813, 13.679], [-22.117, 10.679, 16.445], [-19.87, 6.669, 15.655], [-16.637, 8.419, 16.523], [-14.674, 4.239, 15.737], [-25.184, 7.728, 15.803], [-26.285, 11.836, 17.087], [-23.809, 11.128, 20.252], [-22.514, 7.185, 19.726], [-19.007, 9.695, 19.905], [-17.691, 5.742, 19.874], [-14.103, 8.464, 19.964], [-13.068, 4.505, 20.161], [-21.393, 10.427, 23.555], [-20.101, 6.5, 23.555], [-16.61, 9.118, 23.555], [-15.317, 5.191, 23.555], [-24.884, 7.809, 23.555], [-26.177, 11.736, 23.555], [-23.785, 11.082, 27.097], [-22.493, 7.154, 27.097], [-19.002, 9.773, 27.097], [-17.709, 5.845, 27.097], [-14.218, 8.464, 27.097], [-12.925, 4.536, 27.097]]}, "work_of_adhesion_is_capped": "The calculated work to part is larger than the metal's own work of cohesion, so the work of adhesion is the latter. The work to part is the interface's, and a margin of under about 0.1 J/m² doesn't settle which would break first.", "notes_on_the_results": {"warnings": ["The first layer's atoms have moved sideways against one another by 0.6 Å in rms, so that layer has turned or rearranged under the rest of the film, and the results are for that structure. In PET-MAD this placing takes 1.74 J/m² to part, against a median of 1.74 for all 16.", "By PET-MAD's energies of known phases, these two would react, by 0.09 eV an atom. This is their contact before any new phase has grown."]}, "run_times": ["search of a film's placings with PET-MAD (108 atoms): 121 s on 16 vCPUs (AMD EPYC).", "r²SCAN+rVV10 relaxation of a slab, 5 runs (24 to 108 atoms): 18 to 325 s each on 16 vCPUs (AMD EPYC, Intel Xeon)."]}